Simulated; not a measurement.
{"formula": "PdIn4Ga", "space_group": "I4_1/amd", "property": "optical response and colour of a metal", "method": {"name": "r²SCAN", "program": "dft", "known_error": "In our tests on 21 metals, its reflectance near 633 nm missed the measured one by 4 percentage points in the median, but by 19 to 28 in copper, TiN and AuAl₂, and in an earlier test by 38 in VN."}, "notes": ["The spectrum is that of independent particles, without local fields or spin–orbit coupling. The free electrons' damping isn't calculated, but taken as 0.1 eV. The transitions between bands are smeared by 0.1 eV, and their lifetimes, which would smooth peaks and dips, are left out.", "A reflectance is a flat surface's at normal incidence, and the colour is that of its mirror reflection in daylight. They and ε are means over polarisations. The film is free-standing and has that mean ε, and the sunlight is AM1.5G. The sphere is far smaller than the wavelength, and a value for a range is a mean over photon energy.", "The lowest plasmon is taken as the first energy at which ε₁ rises through zero with an ε₂ under 2, or under 5 if that zero is sharp. The strongest peak of energy loss can lie far higher. Over 8 eV ε₁ often grazes zero, so the plasmon can be many eV wide, and another zero could have counted. Its energy hasn't been tested against measurement."], "structure": {"origin_choice": 2, "cell": {"a": 6.539, "c": 12.973}, "sites": [["Pd", "4a", 0, 0.75, 0.125], ["In", "16f", 0.2397, 0, 0], ["Ga", "4b", 0, 0.25, 0.375]], "relaxed_in": "r²SCAN", "starting_structure": "a guess, made by putting other elements into another crystal's structure, and relaxing or resizing it with learned potentials"}, "values": {"unscreened_plasma_energy_of_free_electrons_eV": 6.37, "least_unscreened_plasma_energy_over_polarisations_eV": 6.29, "polarisation_of_plasmon_and_onset": "none, as they are those of the mean ε", "lowest_plasmon_eV": 11.96, "interband_onset_eV": null, "reflectance_percent": {"450 nm": 78, "550 nm": 75, "633 nm": 74, "650 nm": 74}, "permittivity_at_633_nm": {"ε1": -21, "ε2": 33}, "interband_ε2": {"0.5 eV": 89, "0.75 eV": 53, "1 eV": 32, "1.25 eV": 27, "1.5 eV": 32, "2 eV": 30, "3 eV": 7.8, "5 eV": 3.6}, "plasmonic_quality_−ε1/ε2_at_633_nm": 0.65, "colour_CIELAB": {"L*": 90, "a*": 0, "b*": -2, "C*": 2}, "sunlight_absorbed_by_an_opaque_piece_percent": 24, "daylight_through_a_10_nm_film_percent": 14, "width_of_hyperbolic_range_eV": 0.0, "absorption_of_a_small_sphere_in_water_um2_per_um3": {"400 to 700 nm": 8.9, "700 to 1350 nm": 3.5}, "mean_interband_ε2_from_800_to_2500_nm": 43}, "ground_state": {"method": "r²SCAN", "program": "dft", "energy_above_hull_meV_per_atom": 0, "magnetic_order": "none"}, "notes_on_the_results": {"notes": ["The free electrons' plasma energy is 6.37 eV (6.4 across c and 6.3 along c). With the transitions between bands, the lowest plasmon lies at 11.96 eV, where the mean ε₁ rises through zero and ε₂, with the free electrons' part, is 0.52.", "Up to 8 eV, the mean ε₂ of the transitions between bands has a local peak of 40 at 1.7 eV. It is already over 1 at 0.3 eV, the lowest energy that is looked at, so no onset is given. A clear window, in which it stays under 1 just above the plasmon, is looked for only where the plasmon lies under 5 eV.", "The absorption of a small sphere of it in water has no strong, clear peak between 0.5 and 5 eV, but rises to 129 μm² per μm³ by 5 eV. The sphere's plasmon needs ε₁ near −3.5 and a small ε₂."]}, "run_times": {"this_property": ["r²SCAN single point with independent-particle optics (12 atoms, 245 k-points, 174 bands, k·p interpolation between the k-points): 1.9 min on 4 vCPUs (AMD EPYC)."]}}